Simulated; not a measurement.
{"formula": "K3Tl3CrBr8", "space_group": "C2/m", "property": "band gap", "method": {"name": "HSE06, without phonons or spin–orbit coupling, but for the values that name the coupling", "program": "dft", "known_error": "In our tests on 44 magnetic insulators of 3d metals, HSE06 missed the measured gap, mostly an edge of absorption, by 0.7 eV on average, and was usually too wide."}, "notes": ["The least direct gap is taken within one spin.", "HSE06's band edges were sought on its k-mesh, at points where the ground state's bands lie at or near their edges, and where its own levels pointed to a narrower gap. So a place that symmetry doesn't fix is usually taken from those bands, and is only rough.", "Excitations within a partly filled d shell can absorb light far below this gap.", "That is with the moments along c, and is only an estimate, since a magnet's band edges may be other states in the two methods.", "Coordinates of k are in the reciprocal axes of the conventional cell.", "The remaining notes are on the crystal's structure and ground state.", "r²SCAN+U+rVV10 can choose the wrong magnetic order, or give one to a crystal that really has none.", "With a U, an order of the d orbitals can distort a crystal far more than it really does."], "caution": "The crystal's structure or ground state is in some doubt; see the notes after the results.", "structure": {"cell": {"a": 15.812, "b": 9.115, "c": 9.228, "beta": 124.68}, "sites": [["K", "2a", 0, 0, 0], ["K", "4e", 0.25, 0.25, 0], ["Tl", "2d", 0, 0.5, 0.5], ["Tl", "4f", 0.25, 0.25, 0.5], ["Cr", "2b", 0, 0.5, 0], ["Br", "4i", 0.2475, 0, 0.2418], ["Br", "4i", 0.2664, 0, 0.7695], ["Br", "8j", 0.0018, 0.2981, 0.8029]], "relaxed_in": "r²SCAN+U+rVV10 (U = 1 eV on Cr)", "starting_structure": "a calculated one from the Alexandria database"}, "values": {"band_gap_eV": 2.87, "gap_type": "indirect", "valence_top_at": "Γ", "conduction_bottom_at": "near k = (0.01, 0.45, −0.5)", "least_direct_gap_eV": 2.93, "least_direct_gap_at": "near k = (0, 0.5, 0.5)", "band_gap_with_spin_orbit_eV": 2.85, "sizes_of_the_largest_moments_within_atomic_spheres_μB": {"Cr": 3.61}}, "ground_state": {"method": "r²SCAN+U+rVV10", "program": "dft", "energy_above_hull_meV_per_atom": 48, "band_gap_eV": 1.37, "band_gap_with_spin_orbit_eV": 1.35, "magnetic_order": "ferromagnetic", "kind_of_order_is_decided_in_this_method": false}, "notes_on_the_results": {"notes": ["Both edges belong to the majority spin.", "The gap with spin–orbit coupling is HSE06's, less the 0.02 eV that the coupling takes from the gap in r²SCAN+U+rVV10 on this structure.", "The remaining notes are on the crystal's structure and ground state.", "The crystal's relaxation began in space group R-3m with 15 atoms in the primitive cell, and didn't keep that symmetry.", "The magnetic order is undecided, since the lowest states are too close to rank with confidence. The spins lie 9.1 Å or more apart and hardly couple, so they would be paramagnetic at all but the lowest temperatures.", "The gap depends on the order: in r²SCAN+U+rVV10 and on the same k-points, another state, with opposed spins and no net moment, has a gap that is 0.10 eV wider."]}, "run_times": {"this_property": ["HSE06 single point with band energies (15 atoms, 16 k-points, bands at 5 k-points, spin-polarised): 62 s on 16 vCPUs (Intel Xeon)."]}}